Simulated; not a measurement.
{"formula": "Nb2CuIn", "space_group": "P4/mmm", "property": "plasma frequency and Fermi velocity", "method": {"name": "r²SCAN", "program": "The DFT code and BoltzTraP2 26.3.1", "known_error": "In our tests on 28 metals, its plasma frequencies missed the measured ones by 13% in the median and were mostly too high, most of all in the magnets Fe and FeSn, at 1.7 and 2.6 times the measured."}, "notes": ["BoltzTraP2 interpolated the bands from 273 irreducible k-points. The sums over the Fermi surface are at 300 K, without spin–orbit coupling. The plasma frequency is Drude's, unscreened. All electrons are taken to have one mean free path λ, which isn't calculated. Correlations that make electrons heavier are left out."], "values": {"plasma_frequency_eV": 4.86, "rms_fermi_velocity_1e5_m_per_s": 4.24, "resistivity_times_mean_free_path_1e-16_ohm_m2": 9.68, "lowest_plasma_frequency_eV": 3.43, "highest_plasma_frequency_eV": 5.44, "resistivity_times_mean_free_path_along_best_axis_1e-16_ohm_m2": 7.91, "resistivity_times_mean_free_path_along_worst_axis_1e-16_ohm_m2": 17.5}, "structure": {"cell": {"a": 3.911, "c": 4.469}, "sites": [["Nb", "2e", 0, 0.5, 0.5], ["Cu", "1a", 0, 0, 0], ["In", "1c", 0.5, 0.5, 0]], "relaxed_in": "r²SCAN", "starting_structure": "a calculated one from the Alexandria database"}, "ground_state": {"method": "r²SCAN", "program": "dft", "energy_above_hull_meV_per_atom": 60, "magnetic_order": "none"}, "notes_on_the_results": {"notes": ["The plasma frequency is 5.44 eV in the ab plane and 3.43 along c, with a root mean square of 4.86. On their own k-mesh, these sums have 0.86 states per eV and atom at the Fermi level.", "The resistivity times λ is 7.91 × 10⁻¹⁶ Ω m² in the ab plane and 17.5 along c, with a harmonic mean of 9.68."]}, "run_times": {"this_property": ["r²SCAN single point with band energies, 3 runs (4 atoms, 588 k-points): from 6 s (bands at 112 k-points) to 15 s (bands at 320 k-points) on 4 vCPUs (AMD EPYC), summing to 28 s.", "BoltzTraP2, band interpolation and Boltzmann transport, 2 runs (4 atoms, 4 bands): 7 s (112 irreducible k-points) and 7 s (273 irreducible k-points) on 4 vCPUs (AMD EPYC).", "Together these used 2.8 vCPU-minutes."]}}